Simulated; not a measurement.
{"formula": "NaPuVBr6", "space_group": "P-31c", "property": "altermagnetism and spin splitting", "method": {"name": "r²SCAN+U (U = 1 eV on Pu and 1 eV on V)", "program": "dft", "known_error": "Its classing of a given order agreed with a second analysis for all 137 antiferromagnets in our tests, so it is as sure as the calculated order and structure."}, "notes": ["The values leave out spin–orbit coupling.", "The remaining notes are on the crystal's structure and ground state.", "The moments on plutonium are the spins alone, without the orbital moment, which opposes the spin and is usually as large or larger. The real moments on plutonium, and their order, may be quite different, or they may vanish. With five 5f electrons plutonium's real moment is about 1 μB at most, and with six it is zero, so a larger spin here doesn't mean a larger real moment.", "In our tests on five chlorides and bromides, the gap in r²SCAN with a U was up to 1.5 eV too narrow.", "r²SCAN+U can choose the wrong magnetic order, or give one to a crystal that really has none."], "caution": "The crystal's structure or ground state is in some doubt; see the notes after the results.", "values": {"is_altermagnet": false, "largest_spin_moment_within_a_sphere_μB": 4.81}, "structure": {"cell": {"a": 7.063, "c": 13.06}, "sites": [["Na", "2b", 0, 0, 0], ["Pu", "2c", "1/3", "2/3", 0.25], ["V", "2d", "2/3", "1/3", 0.25], ["Br", "12i", 0.0241, 0.3628, 0.6303]], "relaxed_in": "r²SCAN+U (U = 1 eV on Pu and 1 eV on V)", "starting_structure": "a calculated one from the Alexandria database"}, "ground_state": {"method": "r²SCAN+U", "program": "dft", "energy_above_hull_meV_per_atom": 17, "magnetic_order": "antiferromagnetic"}, "notes_on_the_results": {"notes": ["In the calculated order, spins are opposed in 2/3 of the Pu–V pairs at 4.08 Å. The real crystal's pattern can be another.", "It isn't an altermagnet, since a translation takes one spin's atoms to the other's, which makes the two spins' bands the same at every k-point. None of the orders that were searched is one.", "The remaining notes are on the crystal's structure and ground state.", "An order of the f orbitals strains the crystal by up to 0.3%, which is averaged out in the structure that is given.", "The ground state's band edges weren't searched for again with spin–orbit coupling, so its gap with that may be too wide."]}}